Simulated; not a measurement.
{"formula": "Ru2MnSn", "space_group": "Fm-3m", "property": "plasma frequency and Fermi velocity", "method": {"name": "r²SCAN", "program": "The DFT code and BoltzTraP2 26.3.1", "known_error": "In our tests on 28 metals, its plasma frequencies missed the measured ones by 13% in the median and were mostly too high, most of all in the magnets Fe and FeSn, at 1.7 and 2.6 times the measured."}, "notes": ["BoltzTraP2 interpolated the bands from 169 irreducible k-points. The sums over the Fermi surface are at 300 K, without spin–orbit coupling, averaged over magnetic domains. The plasma frequency is Drude's, unscreened. All electrons are taken to have one mean free path λ, which isn't calculated. Correlations that make electrons heavier are left out.", "These are the figures of the magnetic order that is given, and can change much with that order.", "The remaining notes are on the crystal's structure and ground state.", "r²SCAN can give a metal moments that are too large, or that the real one lacks, and can choose the wrong order."], "values": {"plasma_frequency_eV": 3.66, "rms_fermi_velocity_1e5_m_per_s": 3.5, "resistivity_times_mean_free_path_1e-16_ohm_m2": 13.9}, "structure": {"cell": {"a": 6.206}, "sites": [["Ru", "8c", 0.25, 0.25, 0.25], ["Mn", "4a", 0, 0, 0], ["Sn", "4b", 0.5, 0.5, 0.5]], "relaxed_in": "r²SCAN", "starting_structure": "a calculated one from the Materials Cloud three-dimensional crystals database, as copied in the data set Massive Atomic Diversity"}, "ground_state": {"method": "r²SCAN", "program": "dft", "energy_above_hull_meV_per_atom": 0, "magnetic_order": "antiferromagnetic"}, "run_times": {"this_property": ["r²SCAN single point with band energies, 3 runs (8 atoms, 864 k-points, spin-polarised): from 24 s (bands at 169 k-points) to 36 s (bands at 320 k-points) on 16 vCPUs, summing to 85 s.", "BoltzTraP2, band interpolation and Boltzmann transport, 2 runs (8 atoms, 12 bands): 3 s (88 irreducible k-points) and 4 s (169 irreducible k-points) on 4 vCPUs (AMD EPYC).", "Together these used 23 vCPU-minutes."]}}